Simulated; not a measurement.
{"formula": "K3AgCu2Cl8", "space_group": "C2/m", "property": "magnetic ground state among collinear orders", "method": {"name": "r²SCAN+U+rVV10 (U = 3 eV on Cu)", "program": "dft", "known_error": "It can choose the wrong order, or give one to a crystal that really has none, and on three antiferromagnets of divalent Cu in our tests, r²SCAN with a U made the strongest coupling 1.3 to 1.9 times the measured one. Its competing phases and elements may have used any of our builds. Put on one zero, their energies agreed within 0.13 meV per atom in nine of ten, but about one magnetic run in fifty ended in another state."}, "notes": ["The moments are spins alone, and a site's is that within a sphere whose radius is about 0.4 of its atom's shortest bond.", "A label such as Cl2 counts that element's sites, in the structure's order.", "In our tests on five chlorides and bromides, the gap in r²SCAN with a U was up to 1.5 eV too narrow.", "Where Cu is beyond divalent, the gap and the moments can be false: r²SCAN with a U gave both to LaCuO₃, whose films are paramagnetic metals (Wang et al., arXiv:2504.07369, 2025)."], "caution": "Some of these results are doubtful; see the notes after them.", "structure": {"cell": {"a": 12.157, "b": 7.031, "c": 8.612, "beta": 90.4}, "sites": [["K", "2a", 0, 0, 0], ["K", "4i", 0.3449, 0, 0.385], ["Ag", "2c", 0, 0, 0.5], ["Cu", "4i", 0.3396, 0, 0.8197], ["Cl", "4i", 0.1753, 0, 0.651], ["Cl", "4i", 0.2712, 0, 0.0511], ["Cl", "8j", 0.0666, 0.2662, 0.2928]], "relaxed_in": "r²SCAN+U+rVV10 (U = 3 eV on Cu)", "starting_structure": "a calculated one from the Alexandria database"}, "values": {"magnetic_order": "antiferromagnetic", "kind_of_order_is_decided_in_this_method": true, "net_moment_μB_per_formula_unit": 0.0, "site_moments_μB": {"Cu": [0.46, -0.46], "Cl2": [0.06, -0.06], "Cl3": [0.08, -0.08]}, "list_of_orders": [{"order": "the ground state's order (spins opposed in all of the Cu–Cu pairs at 4.97 Å and all at 6.77 Å)", "energy_meV_per_magnetic_atom": -11.8}, {"order": "parallel spins (0.2 μB on Ag)", "energy_meV_per_magnetic_atom": 0}, {"order": "spins opposed in none of the Ag–Cu pairs at 4.95 Å, all of the Cu–Cu pairs at 4.97 Å and none at 6.77 Å (0.2 μB on Ag)", "energy_meV_per_magnetic_atom": 0.9}]}, "ground_state": {"method": "r²SCAN+U+rVV10", "program": "dft", "energy_above_hull_meV_per_atom": 70}, "notes_on_the_results": {"notes": ["By their coarse meshes of k-points, the list's energies can be several meV off.", "The crystal's relaxation moved far from the starting structure.", "The crystal's relaxation began in space group P-3m1 with 14 atoms in the primitive cell, and didn't keep that symmetry.", "Spins are opposed in all of the Cu–Cu pairs at 4.97 Å and in all at 5.18 Å. The spins form alternating (001) layers, 3.1 to 5.5 Å apart.", "This is the lowest state found from 18 collinear starts. The list's distances and energies, per Cu, are from rougher runs with fewer k-points, on one structure close to the final one. With the two compared states relaxed and with the full k-points, this state lies 11.8 meV per Cu below parallel spins. The list leaves out further states, from +6.7 up. In the list, the states at 0 and +0.9 are metals.", "The starting structure's symmetry leaves electrons in a partly filled degenerate level, so strains that split it were tried too, and led to this state. Parallel spins weren't found with the same distortion, so the small difference between the two may hold more than a coupling of the spins.", "The electrons with a U may settle in several states, and this is the lowest that a search found in this cell."]}}